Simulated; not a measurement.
{"formula": "Rb3Ag(PO4)2", "space_group": "P-1", "property": "relaxed structure and formation energy", "method": {"name": "r²SCAN", "program": "dft", "known_error": "On oxides and halides in our tests, it missed measured formation enthalpies by 0.07 eV per atom and volumes by 1% on average. Its competing phases and elements may have used any of our builds. Put on one zero, their energies agreed within 0.13 meV per atom in nine of ten, but about one magnetic run in fifty ended in another state."}, "notes": ["The hull is built from a list of measured and predicted phases of these elements, in the same method. Most of those were relaxed by a learned potential and then loosely by DFT, which in a few left the potential's cell as it was.", "In our tests the cohesive energies of 22 transition metals missed by 0.4 eV per atom on average, and a compound carries its elements' errors in proportion.", "A label such as Rb1 counts that element's sites, in the structure's order.", "The formation energy is relative to bcc Rb, fcc Ag, black P (measured enthalpies usually start from red P or else from white P, which lies higher) and O₂ molecules.", "Our list of phases has no other structure of this formula, so none was compared.", "In our tests on oxides and fluorides of Cu or Ag that is beyond divalent, the gap in r²SCAN was typically 45 to 65% narrower than HSE06's, which may itself be too wide."], "caution": "Some of these results are doubtful; see the notes after them.", "values": {"formation_energy_eV_per_atom": -2.029, "energy_above_hull_meV_per_atom": 0, "cohesive_energy_eV_per_atom": 4.5, "band_gap_eV": 1.23, "gap_is_direct": false, "least_direct_gap_eV": 1.35, "density_g_per_cm3": 3.66, "volume_Å3_per_atom": 17.97, "magnetic_order": "none", "dimensions_of_bonding": 3, "is_polar": false, "nearest_neighbours_Å": {"P–O": 1.51, "Ag–O": 2.01, "Rb–O": 2.78}, "neighbours": {"Rb1": "8 O at 2.78 to 3.31 Å", "Rb2": "6 O at 2.84 to 3.07 Å [3 more O at 3.66 to 3.76 Å]", "Ag": "4 O at 2.01 Å [AgO₄ square, angles 86 to 94°]", "P": "4 O at 1.51 to 1.59 Å", "O1 and O2": "1 P at 1.58 to 1.59 Å, 1 Ag at 2.01 Å (P–O–Ag 117 to 132°) and 2 Rb at 2.78 to 3.07 Å", "O3": "1 P at 1.51 Å and 3 Rb (1 at 2.84, 1 at 2.86 and 1 at 3.06 Å)", "O4": "1 P at 1.52 Å and 3 Rb (1 at 2.86, 1 at 2.89 and 1 at 3.31 Å)"}, "shortest_distances_of_other_pairs_Å": {"Rb–P": 3.4, "Rb–Rb": 3.94, "Rb–Ag": 3.96}, "lowest_mixture_of_other_formulas": [{"formula": "Rb5P3O10", "space_group": "C2/c", "share_of_atoms": 0.771, "formation_energy_eV_per_atom": -2.433, "structure_is_by_analogy": true}, {"formula": "Ag3PO4", "space_group": "C2/c", "share_of_atoms": 0.114, "formation_energy_eV_per_atom": -1.234, "structure_is_by_analogy": true}, {"formula": "O2", "space_group": "C2/m", "share_of_atoms": 0.057, "formation_energy_eV_per_atom": -0.028, "structure_is_from": "the Materials Project"}, {"formula": "AgO", "space_group": "P2_1/c", "share_of_atoms": 0.057, "formation_energy_eV_per_atom": -0.156, "structure_is_from": "the Materials Project"}], "energy_above_that_mixture_meV_per_atom": -1}, "structure": {"cell": {"a": 4.949, "b": 6.754, "c": 7.928, "alpha": 97.67, "beta": 89.92, "gamma": 106.52}, "sites": [["Rb", "1a", 0, 0, 0], ["Rb", "2i", 0.2977, 0.581, 0.7299], ["Ag", "1b", 0, 0, 0.5], ["P", "2i", 0.4007, 0.8141, 0.2769], ["O", "2i", 0.3102, 1.0197, 0.3336], ["O", "2i", 0.2656, 0.1167, 0.704], ["O", "2i", 0.266, 0.6477, 0.3851], ["O", "2i", 0.3465, 0.7513, 0.0863]], "relaxed_in": "r²SCAN", "before_relaxation": {"source": "a guess, made by putting other elements into another crystal's structure, and relaxing or resizing it with learned potentials", "space_group": "P-1", "cell": {"a": 5.185, "b": 6.486, "c": 8.017, "alpha": 99.24, "beta": 90.19, "gamma": 112.81}, "sites": [["Rb", "1a", 0, 0, 0], ["Rb", "2i", 0.2945, 0.5856, 0.7242], ["Ag", "1b", 0, 0, 0.5], ["P", "2i", 0.4021, 0.8106, 0.2714], ["O", "2i", 0.2573, 0.9853, 0.3161], ["O", "2i", 0.2725, 0.0397, 0.6939], ["O", "2i", 0.3033, 0.6237, 0.3749], ["O", "2i", 0.3587, 0.7385, 0.0806]]}}, "notes_on_the_results": {"notes": ["DFT reaches this structure both by itself and after a learned potential has taken the relaxation's first steps. No distortion of lower symmetry was looked for, except any that an order of spins or orbitals brings, so the crystal may be unstable against one.", "The crystal's relaxation moved far from the starting structure.", "Through its 4 O, Ag shares corners with 4 P. Through its 4 O, P shares corners with 2 Ag. That count leaves out Rb.", "The Ag₃PO₄ in the mixture lies 12 meV per atom below a measured form, which is in space group P-43n (COD 1007043).", "No moments survive from a start with parallel spins.", "The band gap is indirect, from the zone-boundary point k = (0, 0, 0.5) to the zone-boundary point k = (0.5, 0, 0). The least direct gap lies at a point near k = (−0.29, 0.25, 0.47). Here k is in the reciprocal axes of the conventional cell."]}, "run_times": {"relaxation_and_ground_state": ["The learned potential PET-MAD, first guess at the structure, which DFT may not use (14 atoms): 14 s on 4 vCPUs (AMD EPYC).", "r²SCAN single point (14 atoms, 40 k-points, spin-polarised): 36 s on 4 vCPUs (Intel Xeon).", "r²SCAN single point, 2 runs (14 atoms): 7 s (48 k-points, spin-polarised) and 8 s (160 k-points) on 16 vCPUs.", "r²SCAN relaxation, 3 runs (14 atoms): from 5 s (24 k-points, 2 steps) to 18 s (40 k-points, 9 steps) on 16 vCPUs (Intel Xeon), summing to 37 s.", "r²SCAN single point with band energies, 2 runs (14 atoms, 48 k-points): 12 s (bands at 152 k-points) and 12 s (bands at 44 k-points) on 16 vCPUs (Intel Xeon).", "r²SCAN single point with band energies (14 atoms, 48 k-points, bands at 15 k-points): 24 s on 4 vCPUs (Intel Xeon).", "Together these used 25 vCPU-minutes."]}}